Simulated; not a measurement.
{"formula": "RbH2I3O9", "space_group": "P1", "property": "refractive index and optical absorption", "method": {"name": "r²SCAN by independent particles, moved to HSE06's gap, without excitons, local fields, phonons or spin–orbit coupling", "program": "dft", "known_error": "In our tests on 54 crystals with direct gaps over 1.2 eV, it missed the refractive index measured below the gap by 3% on average, while Abbe numbers were about a quarter too high, and absorption near the edge was often only half the measured."}, "notes": ["Local fields, which are strong in a molecule or a molecular ion, would lower the index most along its bonds, and can halve the birefringence. If p, d or f levels of I form a band edge, spin–orbit coupling mixes them, which can brighten a weak or forbidden transition, though not one that parity forbids, and can shrink the spread between polarisations.", "Coordinates of k are in the reciprocal axes of the conventional cell.", "The remaining notes are on the crystal's structure and ground state.", "The gap in r²SCAN is typically 20 to 30% too narrow, by our tests."], "caution": "Some of these results are doubtful; see the notes after them.", "structure": {"cell": {"a": 7.482, "b": 7.591, "c": 8.245, "alpha": 77.96, "beta": 85.04, "gamma": 82.76}, "sites": [["Rb", "1a", 0, 0, 0], ["Rb", "1a", 0.2767, 0.63, 0.3044], ["H", "1a", 0.1271, 0.8703, 0.6398], ["H", "1a", 0.1652, 0.3113, 0.6815], ["H", "1a", 0.5654, 0.2275, 0.4782], ["H", "1a", 0.7156, 0.4057, 0.8189], ["I", "1a", 0.2992, 0.5148, 0.8151], ["I", "1a", 0.4918, 0.1343, 0.2321], ["I", "1a", 0.5409, 0.9434, 0.8007], ["I", "1a", 0.7482, 0.6876, 0.4878], ["I", "1a", 0.7844, 0.5016, 0.0652], ["I", "1a", 0.9771, 0.1483, 0.4664], ["O", "1a", 0.0022, 0.5773, 0.0563], ["O", "1a", 0.0472, 0.355, 0.5002], ["O", "1a", 0.1034, 0.0015, 0.6488], ["O", "1a", 0.1792, 0.6534, 0.6457], ["O", "1a", 0.2297, 0.287, 0.7861], ["O", "1a", 0.2734, 0.0584, 0.2426], ["O", "1a", 0.3763, 0.7886, 0.9009], ["O", "1a", 0.4482, 0.2426, 0.4249], ["O", "1a", 0.4534, 0.3532, 0.0944], ["O", "1a", 0.5212, 0.4798, 0.7162], ["O", "1a", 0.5509, 0.851, 0.4999], ["O", "1a", 0.5955, 0.0179, 0.985], ["O", "1a", 0.6788, 0.6124, 0.308], ["O", "1a", 0.7409, 0.7832, 0.7954], ["O", "1a", 0.7581, 0.1626, 0.5759], ["O", "1a", 0.8251, 0.2812, 0.2043], ["O", "1a", 0.8308, 0.3875, 0.8754], ["O", "1a", 0.9103, 0.8381, 0.3819]], "relaxed_in": "r²SCAN", "starting_structure": "a measured one from the Crystallography Open Database"}, "values": {"refractive_index_at_long_wavelengths": 1.92, "electronic_permittivity": 3.67, "refractive_index_at_589_nm": 1.97, "refractive_index_at_589_nm_by_polarisation": {"at 52° from a": 1.91, "at 35° from c": 1.97, "at 37° from b": 2.03}, "birefringence_at_long_wavelengths": 0.106, "birefringence_at_589_nm": 0.12, "abbe_number": 25, "onset_of_direct_absorption_at_1_per_μm_eV": 4.85, "onset_above_band_gap_eV": 0.01, "onset_of_direct_absorption_at_10_per_μm_eV": 4.93, "direct_absorption_at_589_nm_per_μm": 0, "efficiency_of_an_ideal_solar_cell_0.5_μm_thick_by_direct_absorption_percent": 0.0}, "ground_state": {"method": "r²SCAN", "program": "dft", "energy_above_hull_meV_per_atom": 0, "magnetic_order": "none"}, "notes_on_the_results": {"notes": ["Every transition is moved up by 0.86 eV, which makes the least direct gap 4.85 eV, as in HSE06. That is also its band gap, to within 0.02 eV.", "The transition across r²SCAN's least direct gap, at a point near k = (0.3, 0.3, −0.17), is weak: its Kane energy 2|p|²/m is 0.93 eV, as a mean over polarisations. The first transition at that point whose mean Kane energy is 1 eV or more lies 0.72 eV higher. But absorption is strong just above that gap, so the transition across the least direct gap doesn't describe the edge.", "Some polarisation reaches 1 per μm at 4.85 eV, and at 5.02 eV all of them do, a spread of 0.17 eV. The first polarisation lies at 40° from a and the last at 28° from b, 88° apart.", "Up to 12 eV, the mean ε₂, smoothed, has a peak of 5.2 at 6.0 eV.", "Spin–orbit coupling, which is left out, narrows the least direct gap by 0.09 eV, and may move the onsets by as much.", "The onsets share the error of HSE06's gap. In our tests on crystals other than halides to which it gave 4 to 6 eV, HSE06 missed 14 measured band gaps by 0.4 eV on average, nearly always too narrow, and 28 edges of absorption by as much, either way."]}, "run_times": {"this_property": ["HSE06 single point with band energies (30 atoms, 18 k-points, bands at 10 k-points): 2.5 min on 16 vCPUs (AMD EPYC).", "r²SCAN single point with independent-particle optics, 2 runs (30 atoms, 48 k-points): 29 s (1 k-point for the optics, 54 empty bands) and 9.7 min (95 empty bands) on 16 vCPUs (AMD EPYC).", "Together these used 3.4 vCPU-hours."]}}